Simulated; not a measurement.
{"series": "Cr on Zn's site in different crystals, at a charge of +2, as a scatterer of heat", "what_changes": "the host, in order of its own conductivity", "about": "These values are gathered from the members' own records, and the series may have further members that aren't given here. A pair of members is compared in the methods that have both. The methods disagree on it if two put it in opposite orders, each by more than any stated margin, and it's otherwise too close to tell if one is within that margin. Signs are counted likewise. A percentage is null where the mean size is within the margin. Agreement between methods doesn't show that they're right.", "quantities": [{"quantity": "the thermal resistivity that 1e20 defects per cm³ add at 300 K, in m K/kW", "methods_and_checks": ["Each value is from VASP's force constants in that method, our T-matrix for one defect, and phono3py's Boltzmann equation, with our own sum over the three lowest branches. HSE06 and PBEsol take part of their force constants from r²SCAN, so the three aren't independent. Scattering by free carriers is left out, and for dopants that give them the measured added resistivity is typically four times r²SCAN's. For other impurities r²SCAN's is typically off by a factor of 1.6, either way. Both missed our pass mark of 1.5. Defects nearly always lower the conductivity, so the tally of signs says little here."], "members": [{"member": "ordered InGaZnO4", "r²SCAN": 7.1, "HSE06": 7.36, "PBEsol": 7.37}, {"member": "ZnO", "r²SCAN": 7.49, "HSE06": 6.89, "PBEsol": 7.49}], "agreement": {"all methods": {"on_each_member's_sign": {"agree": 2, "disagree": 0}, "on_each_pair's_order": {"agree": 0, "disagree": 1}}, "HSE06 against r²SCAN": {"on_each_member's_sign": {"agree": 2, "disagree": 0}, "on_each_pair's_order": {"agree": 0, "disagree": 1}, "mean_difference": -0.17, "mean_absolute_difference_as_percent_of_the_mean_size": 5.9, "mean_absolute_difference_in_changes_between_members_as_percent_of_their_mean_size": 220.5}, "PBEsol against r²SCAN": {"on_each_member's_sign": {"agree": 2, "disagree": 0}, "on_each_pair's_order": {"agree": 1, "disagree": 0}, "mean_difference": 0.135, "mean_absolute_difference_as_percent_of_the_mean_size": 1.9, "mean_absolute_difference_in_changes_between_members_as_percent_of_their_mean_size": 69.2}}}, {"quantity": "the fall in the conductivity, as a mean over directions, at 300 K with 1e20 defects per cm³, in per cent", "methods_and_checks": ["Each value is from VASP's force constants in that method, our T-matrix for one defect, and phono3py's Boltzmann equation, with our own sum over the three lowest branches. HSE06 and PBEsol take part of their force constants from r²SCAN, so the three aren't independent. Scattering by free carriers is left out, and for dopants that give them the measured added resistivity is typically four times r²SCAN's. For other impurities r²SCAN's is typically off by a factor of 1.6, either way. Both missed our pass mark of 1.5. Defects nearly always lower the conductivity, so the tally of signs says little here."], "members": [{"member": "ordered InGaZnO4", "r²SCAN": 14.9, "HSE06": 15.8, "PBEsol": 14.7}, {"member": "ZnO", "r²SCAN": 25.5, "HSE06": 26.2, "PBEsol": 24.8}], "agreement": {"margin": 1.0, "all methods": {"on_each_member's_sign": {"agree": 2, "disagree": 0}, "on_each_pair's_order": {"agree": 1, "disagree": 0}}, "HSE06 against r²SCAN": {"on_each_member's_sign": {"agree": 2, "disagree": 0}, "on_each_pair's_order": {"agree": 1, "disagree": 0}, "mean_difference": 0.8, "mean_absolute_difference_as_percent_of_the_mean_size": 4.0, "mean_absolute_difference_in_changes_between_members_as_percent_of_their_mean_size": 1.9}, "PBEsol against r²SCAN": {"on_each_member's_sign": {"agree": 2, "disagree": 0}, "on_each_pair's_order": {"agree": 1, "disagree": 0}, "mean_difference": -0.45, "mean_absolute_difference_as_percent_of_the_mean_size": 2.2, "mean_absolute_difference_in_changes_between_members_as_percent_of_their_mean_size": 4.7}}}, {"quantity": "the guest's mean stiffness against being moved alone, as a change in per cent from that of the atom that it replaces", "methods_and_checks": ["Each value is from VASP's force constants in that method, our T-matrix for one defect, and phono3py's Boltzmann equation, with our own sum over the three lowest branches. HSE06 and PBEsol take part of their force constants from r²SCAN, so the three aren't independent. Scattering by free carriers is left out, and for dopants that give them the measured added resistivity is typically four times r²SCAN's. For other impurities r²SCAN's is typically off by a factor of 1.6, either way. Both missed our pass mark of 1.5."], "members": [{"member": "ordered InGaZnO4", "r²SCAN": 178.0, "HSE06": 184.0, "PBEsol": 181.0}, {"member": "ZnO", "r²SCAN": 150.0, "HSE06": 165.0, "PBEsol": 145.0}], "agreement": {"margin": 2.0, "all methods": {"on_each_member's_sign": {"agree": 2, "disagree": 0}, "on_each_pair's_order": {"agree": 1, "disagree": 0}}, "HSE06 against r²SCAN": {"on_each_member's_sign": {"agree": 2, "disagree": 0}, "on_each_pair's_order": {"agree": 1, "disagree": 0}, "mean_difference": 10.5, "mean_absolute_difference_as_percent_of_the_mean_size": 6.4, "mean_absolute_difference_in_changes_between_members_as_percent_of_their_mean_size": 32.1}, "PBEsol against r²SCAN": {"on_each_member's_sign": {"agree": 2, "disagree": 0}, "on_each_pair's_order": {"agree": 1, "disagree": 0}, "mean_difference": -1.0, "mean_absolute_difference_as_percent_of_the_mean_size": 2.4, "mean_absolute_difference_in_changes_between_members_as_percent_of_their_mean_size": 28.6}}}]}